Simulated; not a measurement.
{"formula": "Y2O2(SO4)", "space_group": "C2/c", "property": "effective masses", "method": {"name": "r²SCAN without spin–orbit coupling or phonons, as the bare bands' conductivity masses, averaged over each edge's carriers at 300 K", "program": "The DFT code and BoltzTraP2 26.3.1", "known_error": "In our tests against HSE06 with spin–orbit coupling, r²SCAN's mean masses were 8% off for the electrons of 12 semiconductors and 13% off for the holes of nine, which were mostly too light."}, "notes": ["A carrier's mass is the harmonic mean over directions.", "The distance to the next band is the least at one k-point, among the states within 0.1 eV of the edge.", "Values are capped at 50 mₑ. A heavier mass is only rough, and the interpolation's noise can make it far too light.", "Coordinates of k are in the reciprocal axes of the conventional cell.", "The remaining notes are on the crystal's structure and ground state.", "The gap in r²SCAN is typically 20 to 30% too narrow, by our tests."], "values": {"electron_mass_mₑ": 1.1, "electron_masses_by_direction_mₑ": {"along b": 0.77, "at 3° from c": 0.97, "at 3° from the normal to the bc plane": 3.3}, "electron_density_of_states_mass_mₑ": 1.3, "effective_density_of_conduction_states_at_300_K_per_cm3": 3.7e+19, "conduction_bottom_at": "Γ", "distance_to_the_next_conduction_band_eV": 0.54, "hole_mass_mₑ": 2.6, "hole_masses_by_direction_mₑ": {"along b": 1.5, "along c": 2.1, "normal to the bc plane": "over 50"}, "hole_density_of_states_mass_mₑ": 13, "effective_density_of_valence_states_at_300_K_per_cm3": 1.1e+21, "valence_top_at": "near k = (0.86, 0.24, −0.43)", "distance_to_the_next_valence_band_eV": 0.0}, "structure": {"cell": {"a": 13.374, "b": 4.154, "c": 8.022, "beta": 108.01}, "sites": [["Y", "8f", 0.1718, 0.0092, 0.0847], ["S", "4e", 0, 0.4443, 0.25], ["O", "8f", 0.0002, 0.2322, 0.3996], ["O", "8f", 0.095, 0.3557, 0.7986], ["O", "8f", 0.2453, 0.4807, 0.623]], "relaxed_in": "r²SCAN", "starting_structure": "a calculated one from the Open Quantum Materials Database"}, "ground_state": {"method": "r²SCAN", "program": "dft", "energy_above_hull_meV_per_atom": 0, "magnetic_order": "none"}, "notes_on_the_results": {"notes": ["Holes, whose edge lies at a point near k = (0.86, 0.24, −0.43): 1.47 mₑ along b, 2.13 along c and 100 normal to the bc plane, with a harmonic mean of 2.59. Their density-of-states mass, with all bands and valleys, is 12.7 mₑ. At the edge's own wavevector, the next band lies 0.04 eV lower. Among the states within 0.1 eV of the edge, that vertical distance falls to zero."]}, "run_times": {"this_property": ["r²SCAN single point with band energies, 5 runs (18 atoms, 60 k-points): from 5 s (bands at 72 k-points) to 11 s (bands at 320 k-points) on 16 vCPUs (AMD EPYC), summing to 48 s.", "r²SCAN single point with band energies (18 atoms, 60 k-points, bands at 1 k-point): 9 s on 4 vCPUs (AMD EPYC).", "BoltzTraP2, band interpolation and Boltzmann transport (18 atoms, 6 bands, 582 irreducible k-points): 7 s on 4 vCPUs (AMD EPYC).", "Together these used 14 vCPU-minutes."]}}